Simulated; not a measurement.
{"formula": "YZr2Al2", "space_group": "P4/mbm", "property": "relaxed structure and formation energy", "method": {"name": "r²SCAN", "program": "dft", "known_error": "On alloys and other crystals with few anions or none in our tests, it missed measured formation enthalpies by 0.05 eV per atom and volumes by 1.5% on average. Its competing phases and elements may have used any of our builds. Put on one zero, their energies agreed within 0.13 meV per atom in nine of ten, but about one magnetic run in fifty ended in another state."}, "notes": ["A learned potential took the relaxation's first steps, and DFT finished it. No distortion of lower symmetry was looked for, except any that an order of spins or orbitals brings, so the crystal may be unstable against one.", "The hull is built from a list of measured and predicted phases of these elements, in the same method. Most of those were relaxed by a learned potential and then loosely by DFT, which in a few left the potential's cell as it was.", "In our tests the cohesive energies of 22 transition metals missed by 0.4 eV per atom on average, and a compound carries its elements' errors in proportion.", "The states at the Fermi level are averaged over about 0.1 eV.", "The formation energy is relative to hcp Y (ferromagnetic in r²SCAN, unlike the real metal; the moments lower that metal by about 40 meV per Y atom), ω-Zr (lower in r²SCAN than its usual form) and fcc Al.", "Our list of phases has no other structure of this formula, so none was compared."], "values": {"formation_energy_eV_per_atom": -0.378, "energy_above_hull_meV_per_atom": 81, "cohesive_energy_eV_per_atom": 4.91, "band_gap_eV": 0.0, "states_at_fermi_level_per_eV_per_atom": 0.81, "unenhanced_sommerfeld_coefficient_mJ_per_K2_per_mol_of_atoms": 1.9, "density_g_per_cm3": 4.91, "volume_Å3_per_atom": 21.99, "magnetic_order": "none", "dimensions_of_bonding": 3, "is_polar": false, "nearest_neighbours_Å": {"Al–Al": 2.65, "Zr–Al": 2.89, "Y–Al": 3.19}, "neighbours": {"Y": "4 Al at 3.19 Å, 8 Zr at 3.41 Å and 2 Y at 3.47 Å", "Zr": "6 Al (2 at 2.89 and 4 at 2.95 Å), 4 Y at 3.41 Å and 2 Zr at 3.47 Å", "Al": "1 Al at 2.65 Å, 6 Zr (2 at 2.89 and 4 at 2.95 Å) and 2 Y at 3.19 Å"}, "lowest_mixture_of_other_formulas": [{"formula": "Zr4Al3", "space_group": "P6/mmm", "share_of_atoms": 0.7, "formation_energy_eV_per_atom": -0.512, "structure_is_from": "the Materials Project"}, {"formula": "Y2Al", "space_group": "Pnma", "share_of_atoms": 0.3, "formation_energy_eV_per_atom": -0.336, "structure_is_from": "the Materials Project"}], "energy_above_that_mixture_meV_per_atom": 81}, "structure": {"cell": {"a": 7.965, "c": 3.466}, "sites": [["Y", "2a", 0, 0, 0], ["Zr", "4h", 0.1767, 0.6767, 0.5], ["Al", "4g", 0.3823, 0.8823, 0]], "relaxed_in": "r²SCAN", "before_relaxation": {"source": "a calculated one from the Alexandria database", "space_group": "P4/mbm", "cell": {"a": 7.993, "c": 3.442}, "sites": [["Y", "2a", 0, 0, 0], ["Zr", "4h", 0.1769, 0.6769, 0.5], ["Al", "4g", 0.3819, 0.8819, 0]]}}, "notes_on_the_results": {"notes": ["No lower state came from starting with parallel or opposed spins."]}, "run_times": {"relaxation_and_ground_state": ["The learned potential PET-MAD, first guess at the structure, which DFT may not use (10 atoms): 15 s on 4 vCPUs (Intel Xeon).", "r²SCAN single point, 10 runs (10 atoms): from 6 s (160 k-points, light settings) to 30 s (160 k-points, spin-polarised, light settings) on 4 vCPUs (AMD EPYC), summing to 1.9 min.", "r²SCAN single point, 7 runs (spin-polarised, light settings): from 8 s (20 atoms, 96 k-points) to 17 s (10 atoms, 160 k-points) on 16 vCPUs (AMD EPYC), summing to 82 s.", "r²SCAN relaxation, 2 runs (10 atoms, 4 steps): 7 s (192 k-points) and 9 s (400 k-points) on 16 vCPUs (AMD EPYC).", "r²SCAN single point with band energies (10 atoms, 192 k-points, bands at 128 k-points): 11 s on 16 vCPUs (AMD EPYC).", "Together these used 38 vCPU-minutes."]}}